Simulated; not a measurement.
{"formula": "Hg3ZnS4", "space_group": "P-43m", "property": "infrared spectrum", "method": {"name": "r²SCAN+rVV10, from the harmonic vibrations at Γ and the Born charges, with the response to a field in r²SCAN", "program": "dft", "known_error": "In our tests of r²SCAN on 200 measured infrared and Raman lines of 41 crystals, half of the frequencies were within 1.6% and nine in ten within 7%, soft ones worst, but no intensity was compared with a measurement."}, "notes": ["By symmetry, the optical modes are A1 + E, seen in Raman spectra alone; 4T2, seen in both Raman and infrared spectra; and 2T1, seen in neither.", "Only a few kinds of bond are examined in naming a mode's motion, so it may also stretch others.", "The lines are at their harmonic, transverse frequencies. Stability away from Γ wasn't calculated. Intensities are areas, averaged over directions and for a mole of the formula as it's written. A relative one has the largest as 100, and is null where symmetry forbids the line. Only the main shares of the kinetic energy are given.", "The values leave out spin–orbit coupling."], "caution": "Some of these results are doubtful; see the notes after them.", "structure": {"cell": {"a": 5.757}, "sites": [["Hg", "3c", 0, 0.5, 0.5], ["Zn", "1a", 0, 0, 0], ["S", "4e", 0.2343, 0.2343, 0.2343]], "relaxed_in": "r²SCAN+rVV10", "starting_structure": "a calculated one from the Alexandria database"}, "values": {"infrared_active_lines": 4, "strongest_line_cm-1": 200, "its_intensity_km_per_mol": 2478, "total_intensity_km_per_mol": 3016, "highest_polar_longitudinal_frequency_cm-1": 294, "lines": [{"frequency_cm-1": 17, "symmetry": "T1", "relative_intensity": null, "raman_active": false, "kinetic_energy": "Hg 93%"}, {"frequency_cm-1": 35, "symmetry": "T2", "relative_intensity": 2, "raman_active": true, "kinetic_energy": "Hg 68%, Zn 22%"}, {"frequency_cm-1": 129, "symmetry": "T2", "relative_intensity": 11, "raman_active": true, "kinetic_energy": "Hg 49%, Zn 37%"}, {"frequency_cm-1": 200, "symmetry": "T2", "relative_intensity": 100, "raman_active": true, "kinetic_energy": "S 76%, Zn 18%"}, {"frequency_cm-1": 266, "symmetry": "T1", "relative_intensity": null, "raman_active": false, "kinetic_energy": "S 93%"}, {"frequency_cm-1": 285, "symmetry": "T2", "relative_intensity": 9, "raman_active": true, "kinetic_energy": "S 84%, Zn 15%", "motion": "stretches Zn–S"}, {"frequency_cm-1": 286, "symmetry": "E", "relative_intensity": null, "raman_active": true, "kinetic_energy": "S 100%"}, {"frequency_cm-1": 300, "symmetry": "A1", "relative_intensity": null, "raman_active": true, "kinetic_energy": "S 100%", "motion": "stretches Zn–S"}]}, "ground_state": {"method": "r²SCAN+rVV10", "program": "dft", "energy_above_hull_meV_per_atom": 42, "magnetic_order": "none"}, "notes_on_the_results": {"notes": ["The Born charges, as means over directions and each element's atoms, are 2.79 for Hg, 2.07 for Zn and −2.61 for S. A flat surface's strongest phonon polariton, at which the permittivity is −1, lies at 248 cm⁻¹.", "The lowest vibration at Γ, at 17 cm⁻¹, is too near zero to tell whether the crystal would distort.", "The remaining notes are on the crystal's structure and ground state.", "In r²SCAN+rVV10, a gap as narrow as this crystal's is often half the real one, or less."]}, "run_times": {"this_property": ["r²SCAN+rVV10 finite-difference Γ-point phonons with their ground state (8 atoms, 256 k-points): 3.6 min on 4 vCPUs (Intel Xeon Platinum 8259CL).", "r²SCAN DFPT permittivity and Born charges with their ground state (8 atoms, 256 k-points, further k-points of its own for the field's response): 1.7 min on 4 vCPUs (AMD EPYC 7R13).", "Together these used 21 vCPU-minutes."]}}